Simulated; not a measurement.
{"formula": "KCdF3", "space_group": "Pm-3m", "property": "dielectric response", "method": {"name": "r²SCAN perturbation theory, at 0 K", "program": "dft", "known_error": "In our tests against measurements, in r²SCAN, electronic permittivities of main-group and closed-shell compounds were typically 4% too high (65 crystals)."}, "notes": ["The indices and the reflectance, at normal incidence, hold well below the gap and above the vibrations, and the polarisability is by Clausius and Mossotti's relation.", "Tensors have x along a and y in the plane of a and b, and a Born tensor is that of the atom at its site's listed position, with a row for each direction of the field.", "The listed frequencies are harmonic, at Γ and transverse, with each degenerate set given once, and a negative one is imaginary. Stability away from Γ wasn't calculated.", "The remaining notes are on the crystal's structure and ground state.", "A real form can lie above another if it is made at high pressure or temperature. DFT can also misrank two forms, as r²SCAN puts rutile above anatase, and hcp Co above bcc.", "The gap of a halide in r²SCAN is typically 25 to 35% too narrow, by our tests."], "structure": {"cell": {"a": 4.386}, "sites": [["K", "1a", 0, 0, 0], ["Cd", "1b", 0.5, 0.5, 0.5], ["F", "3c", 0, 0.5, 0.5]], "relaxed_in": "r²SCAN", "starting_structure": "a calculated one from the Materials Project"}, "values": {"static_permittivity": null, "electronic_permittivity": 2.2, "ionic_permittivity": null, "refractive_index": 1.48, "principal_refractive_indices": [1.483, 1.483, 1.483], "birefringence": 0.0, "reflectance_below_the_gap": 0.038, "electronic_polarisability_Å3_per_formula_unit": 5.75, "static_permittivity_tensor": null, "electronic_permittivity_tensor": [[2.2, 0, 0], [0, 2.2, 0], [0, 0, 2.2]], "born_charges_e": [{"site": "K", "mean": 1.18}, {"site": "Cd", "mean": 2.3}, {"site": "F", "mean": -1.16, "tensor": [[-1.73, 0, 0], [0, -0.87, 0], [0, 0, -0.87]]}], "infrared_active_frequencies_cm-1": [-21, 129, 444], "permittivity_that_each_adds": null, "other_optical_frequencies_cm-1": [47], "highest_polar_longitudinal_frequency_cm-1": 501}, "measured": ["Measured on KCdF3 (Pnma): refractive index 1.46 (at 589 nm)."], "ground_state": {"method": "r²SCAN", "program": "dft", "energy_above_hull_meV_per_atom": 27, "magnetic_order": "none"}, "notes_on_the_results": {"notes": ["The static permittivity is too unsure to count as a result. A polar vibration, at 21i cm⁻¹, is too near zero to tell whether the crystal would distort, since for such a vibration a real frequency under 27 cm⁻¹ can't be told from an imaginary one. From the electrons and the real vibrations alone, the static permittivity would be 4.13. That leaves out a polar vibration that came out imaginary or at zero, so a real crystal's value may be far higher for a field along that vibration's dipole.", "The lowest optical vibration's kinetic energy is 64% K and 35% F, and the highest one's 90% F.", "The structure's symmetry forbids piezoelectricity.", "The remaining notes are on the crystal's structure and ground state.", "The crystal lies 27 meV per atom above another structure of this formula, a measured one (COD 1530090) in space group Pnma."]}, "run_times": {"this_property": ["r²SCAN DFPT Γ-point phonons, permittivity and Born charges with their ground state (5 atoms, 108 k-points, further k-points of its own for the field's response): 17 s on 4 vCPUs (Intel Xeon)."]}}